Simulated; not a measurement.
{"formula": "Li8SiO6", "space_group": "P6_3cm", "property": "effective masses", "method": {"name": "r²SCAN without spin–orbit coupling or phonons, as the bare bands' conductivity masses, averaged over each edge's carriers at 300 K", "program": "The DFT code and BoltzTraP2 26.3.1", "known_error": "We have no test on bands as narrow as its holes', whose masses depend strongly on the functional, and whose real carriers often hop as small polarons, while in our tests the electrons' masses of 12 semiconductors were 8% off HSE06's."}, "notes": ["A carrier's mass is the harmonic mean over directions.", "The distance to the next band is the least at one k-point, among the states within 0.1 eV of the edge.", "The remaining notes are on the crystal's structure and ground state.", "The gap in r²SCAN is typically 20 to 30% too narrow, by our tests."], "values": {"electron_mass_mₑ": 0.66, "electron_masses_by_direction_mₑ": {"in the ab plane": 0.65, "along c": 0.66}, "electron_density_of_states_mass_mₑ": 0.65, "effective_density_of_conduction_states_at_300_K_per_cm3": 1.3e+19, "conduction_bottom_at": "Γ", "distance_to_the_next_conduction_band_eV": 0.75, "hole_mass_mₑ": 7.9, "hole_masses_by_direction_mₑ": {"in the ab plane": 6.3, "along c": 15}, "hole_density_of_states_mass_mₑ": 12, "effective_density_of_valence_states_at_300_K_per_cm3": 1.1e+21, "valence_top_at": "Γ", "distance_to_the_next_valence_band_eV": 0.0}, "structure": {"cell": {"a": 5.389, "c": 10.572}, "sites": [["Li", "4b", "1/3", "2/3", 0], ["Li", "6c", 0.3087, 0, 0.1416], ["Li", "6c", 0.3931, 0, 0.7822], ["Si", "2a", 0, 0, 0.4122], ["O", "2a", 0, 0, 0.2545], ["O", "4b", "1/3", "2/3", 0.1921], ["O", "6c", 0.2887, 0, 0.9587]], "relaxed_in": "r²SCAN", "starting_structure": "a measured one from the Crystallography Open Database"}, "ground_state": {"method": "r²SCAN", "program": "dft", "energy_above_hull_meV_per_atom": 0, "magnetic_order": "none"}, "notes_on_the_results": {"notes": ["Two bands meet at the valence top."]}, "run_times": {"this_property": ["r²SCAN single point with band energies, 5 runs (30 atoms, 75 k-points): from 10 s (bands at 56 k-points) to 34 s (bands at 320 k-points) on 16 vCPUs (AMD EPYC), summing to 94 s.", "BoltzTraP2, band interpolation and Boltzmann transport (30 atoms, 8 bands, 146 irreducible k-points): 4 s on 4 vCPUs (AMD EPYC).", "Together these used 25 vCPU-minutes."]}}